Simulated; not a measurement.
{"formula": "CuMg31O32", "space_group": "P4/mmm", "property": "relaxed structure and formation energy", "method": {"name": "r²SCAN+U (U = 3 eV on Cu)", "program": "dft", "known_error": "On oxides, oxysalts and halides of mono- and divalent Cu in our tests, each left out of the fit of its elements' energies, it missed measured formation enthalpies by 0.02 eV per atom on average. Its competing phases and elements may have used any of our builds. Put on one zero, their energies agreed within 0.13 meV per atom in nine of ten, but about one magnetic run in fifty ended in another state."}, "notes": ["A learned potential took the relaxation's first steps, and DFT finished it. No distortion of lower symmetry was looked for, except any that an order of spins or orbitals brings, so the crystal may be unstable against one.", "The hull is built from a list of measured and predicted phases of these elements, in the same method. Most of those were relaxed by a learned potential and then loosely by DFT, which in a few left the potential's cell as it was.", "The energies of the metals with a U, and of O₂, F₂ and Cl₂, each have a shift that is fitted to measured formation enthalpies.", "A label such as Mg1 counts that element's sites, in the structure's order.", "The formation energy is relative to Cu's fitted energy, hcp Mg and O₂'s fitted energy.", "In our tests on ten oxides and oxychlorides of divalent Cu, the gap in r²SCAN with a U missed measured ones by 0.4 eV on average, and was from 1.0 too narrow to 0.4 too wide.", "r²SCAN+U can choose the wrong magnetic order, or give one to a crystal that really has none.", "With a U, an order of the d orbitals can distort a crystal far more than it really does."], "caution": "Some of these results are doubtful; see the notes after them.", "structure": {"cell": {"a": 8.427, "c": 8.378}, "sites": [["Cu", "1a", 0, 0, 0], ["Mg", "1b", 0, 0, 0.5], ["Mg", "1c", 0.5, 0.5, 0], ["Mg", "1d", 0.5, 0.5, 0.5], ["Mg", "2e", 0, 0.5, 0.5], ["Mg", "2f", 0, 0.5, 0], ["Mg", "4j", 0.2496, 0.2496, 0], ["Mg", "4k", 0.2498, 0.2498, 0.5], ["Mg", "8s", 0.2508, 0, 0.2482], ["Mg", "8t", 0.2501, 0.5, 0.2498], ["O", "2g", 0, 0, 0.2428], ["O", "2h", 0.5, 0.5, 0.2505], ["O", "4i", 0, 0.5, 0.2513], ["O", "4l", 0.2569, 0, 0], ["O", "4m", 0.2479, 0, 0.5], ["O", "4n", 0.2507, 0.5, 0], ["O", "4o", 0.2498, 0.5, 0.5], ["O", "8r", 0.2496, 0.2496, 0.25]], "relaxed_in": "r²SCAN+U (U = 3 eV on Cu)", "before_relaxation": {"source": "a guess, made by putting other elements into another crystal's structure, and relaxing or resizing it with learned potentials", "space_group": "Pm-3m", "cell": {"a": 8.409}, "sites": [["Cu", "1a", 0, 0, 0], ["Mg", "1b", 0.5, 0.5, 0.5], ["Mg", "3c", 0, 0.5, 0.5], ["Mg", "3d", 0.5, 0, 0], ["Mg", "12i", 0, 0.2484, 0.2484], ["Mg", "12j", 0.5, 0.2495, 0.2495], ["O", "6e", 0.2603, 0, 0], ["O", "6f", 0.2507, 0.5, 0.5], ["O", "8g", 0.2497, 0.2497, 0.2497], ["O", "12h", 0.2516, 0.5, 0]]}}, "values": {"formation_energy_eV_per_atom": -2.97, "energy_above_hull_meV_per_atom": 7, "band_gap_eV": 1.8, "density_g_per_cm3": 3.71, "volume_Å3_per_atom": 9.3, "magnetic_order": "ferromagnetic", "kind_of_order_is_decided_in_this_method": false, "net_moment_μB_per_formula_unit": 1.0, "dimensions_of_bonding": 3, "is_polar": false, "nearest_neighbours_Å": {"Cu–O": 2.03, "Mg–O": 2.05}, "neighbours": {"Cu": "6 O (2 at 2.03 and 4 at 2.16 Å) [CuO₆ octahedron]", "Mg1, Mg2, Mg3, Mg4, Mg5, Mg6, Mg7, Mg8 and Mg9": "6 O at 2.05 to 2.15 Å [MgO₆ octahedron]", "O1": "1 Cu at 2.03 Å and 5 Mg (4 at 2.11 and 1 at 2.15 Å)", "O2, O3, O5, O6, O7 and O8": "6 Mg at 2.08 to 2.12 Å", "O4": "5 Mg (1 at 2.05, 2 at 2.08 and 2 at 2.10 Å) and 1 Cu at 2.16 Å"}, "shortest_distances_of_other_pairs_Å": {"Mg–Mg": 2.95, "Cu–Mg": 2.96}, "lowest_mixture_of_other_formulas": [{"formula": "MgO", "space_group": "Fm-3m", "share_of_atoms": 0.969, "formation_energy_eV_per_atom": -3.047, "structure_is_from": "the Materials Project"}, {"formula": "CuO", "space_group": "C2/c", "share_of_atoms": 0.031, "formation_energy_eV_per_atom": -0.813, "structure_is_from": "the Materials Project"}], "energy_above_that_mixture_meV_per_atom": 7}, "notes_on_the_results": {"notes": ["The crystal's relaxation began in space group Pm-3m with 64 atoms in the primitive cell, and didn't keep that symmetry.", "Through its 6 O, Cu shares edges with 12 Mg, and corners with 6 Mg. Through its 6 O, each Mg shares edges with 0 to 1 Cu and 11 to 12 Mg, and corners with 0 to 2 Cu and 4 to 6 Mg (Mg–O–Mg 177 to 180°).", "No other structure of this formula was found to lie lower.", "The magnetic order is undecided, since the lowest states are too close to rank with confidence. The spins lie 8.4 Å or more apart and hardly couple, so they would be paramagnetic at all but the lowest temperatures.", "Occupations of the d shells' natural orbitals, out of 1 for each spin, with U = 3 eV on Cu: Cu, majority 1.00 × 4, 0.99 and minority 1.00 × 4, 0.31.", "The electrons with a U may settle in several states, and this is the lowest that a search found in this cell. The orbitals with a U have less symmetry than the starting structure, and the atoms were free to follow.", "Whether the band gap is direct is left open, since the calculated cell is nearly 32 copies of a smaller one, whose bands it folds together."]}, "run_times": {"relaxation_and_ground_state": ["The learned potential PET-MAD, first guess at the structure, which DFT may not use (64 atoms): 16 s on 4 vCPUs (AMD EPYC).", "r²SCAN+U single point (64 atoms, 3×3×3 k-mesh, spin-polarised): 37 s on 16 vCPUs (Intel Xeon).", "r²SCAN+U search for the lowest filling of the orbitals, 2 runs (64 atoms, 4 k-points, spin-polarised, light settings): 1.9 to 3.3 min each on 16 vCPUs (Intel Xeon).", "r²SCAN+U search for the lowest filling of the orbitals (64 atoms, 4 k-points, spin-polarised, light settings): 53 s on 4 vCPUs (Intel Xeon).", "r²SCAN+U single point, 16 runs (spin-polarised): from 12 s (64 atoms, 3×3×3 k-mesh) to 1.8 min (128 atoms, 75 k-points) on 16 vCPUs, summing to 8.2 min.", "r²SCAN+U single point (64 atoms, 3×3×3 k-mesh, light settings): 30 s on 4 vCPUs (Intel Xeon).", "r²SCAN+U relaxation, 5 runs (64 atoms, spin-polarised): from 29 s (3×3×3 k-mesh, 6 steps) to 82 s (150 k-points, 2 steps) on 16 vCPUs, summing to 3.6 min.", "r²SCAN+U single point with band energies, 2 runs (64 atoms, 150 k-points, spin-polarised): 85 s (bands at 52 k-points) and 2.4 min (bands at 33 k-points) on 16 vCPUs (Intel Xeon).", "Together these used 5.8 vCPU-hours."]}}